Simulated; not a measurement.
{"formula": "FeNiPd4", "space_group": "C2/m", "property": "Bader charges", "method": {"name": "r²SCAN, with Bader's analysis of the density", "program": "our DFT code", "known_error": "In our tests on over 100 crystals, our DFT code's and VASP's mean charges of an element differed by 0.01 e in the median, and by about 0.3 e at most, in perchlorates, where our DFT code's match a calculation with all the electrons."}, "notes": ["A Bader charge is not an oxidation state: in a salt it's usually smaller, and in an alloy it also counts how the atoms share the space.", "Our own script averages the atoms' charges, and gives any maximum of the density on a bond between two like atoms of a non-metal or metalloid to those atoms.", "Electrons between the atoms, as in an electride, count as an atom's unless the density has a maximum there.", "The remaining notes are on the crystal's structure and ground state.", "r²SCAN puts the magnetic metals Cr, Fe and Co too low in energy beside many of their compounds, so one that has been made can seem unstable, most of all where that element is among its competing phases.", "r²SCAN can give a metal moments that are too large, or that the real one lacks, and can choose the wrong order."], "caution": "The crystal's structure or ground state is in some doubt; see the notes after the results.", "structure": {"cell": {"a": 13.727, "b": 2.728, "c": 4.759, "beta": 109.88}, "sites": [["Fe", "2a", 0, 0, 0], ["Ni", "2d", 0, 0.5, 0.5], ["Pd", "4i", 0.1591, 0, 0.8276], ["Pd", "4i", 0.3411, 0, 0.6712]], "relaxed_in": "r²SCAN", "starting_structure": "a calculated one from the Alexandria database"}, "values": {"mean_charges_e": {"Fe": 0.71, "Ni": 0.18, "Pd": -0.22}, "mean_basin_volumes_Å3": {"Fe": 10.9, "Ni": 11.6, "Pd": 15.3}}, "ground_state": {"method": "r²SCAN", "program": "our DFT code", "energy_above_hull_meV_per_atom": 60, "magnetic_order": "ferromagnetic", "kind_of_order_is_decided_in_this_method": false}, "notes_on_the_results": {"notes": ["The remaining notes are on the crystal's structure and ground state.", "The crystal lies 60 meV per atom above another structure of this formula, one built by analogy with a form of NiPd₄Al, in space group Cmmm.", "The magnetic order is undecided, since the lowest states are too close to rank with confidence."]}, "run_times": {"this_property": ["Our DFT code, r²SCAN single point with Bader charges (6 atoms, 1,080 k-points, spin-polarised): 86 s on 16 vCPUs (Intel Xeon)."]}}